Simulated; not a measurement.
{"formula": "Na3AlF6", "space_group": "P2_1/c", "property": "relaxed structure and ground state", "method": {"name": "SCAN", "program": "VASP 6.6.1", "in_general": "The crystal is relaxed with density functional theory in VASP, a plane-wave PAW code, using SCAN, a meta-GGA functional, with spin. DFT starts from a learned potential's guess (PET-MAD or PET-OMat) where that lies near the starting structure, and from the starting structure too where the guess goes far. A few collinear magnetic orders are tried wherever a moment survives, and the relaxation keeps the starting symmetry unless such an order lowers it. All this is at 0 K, for perfectly ordered crystals, without zero-point energy, spin–orbit coupling, a Hubbard U or long-range dispersion forces. VASP gives the energies, forces and stresses, and our own optimiser moves the atoms and the cell, with the stress corrected for the finite cutoff."}, "structure": {"cell": {"a": 5.321, "b": 5.549, "c": 9.281, "beta": 124.51}, "sites": [["Na", "2a", 0, 0, 0], ["Na", "4e", 0.2274, 0.0591, 0.7461], ["Al", "2d", 0.5, 0, 0.5], ["F", "4e", 0.1757, 0.1756, 0.451], ["F", "4e", 0.2676, 0.7299, 0.4328], ["F", "4e", 0.39, 0.0482, 0.2789]], "relaxed_in": "SCAN", "starting_structure": "a measured one from the Crystallography Open Database", "before_relaxation": {"space_group": "P2_1/c", "cell": {"a": 5.405, "b": 5.593, "c": 9.448, "beta": 124.71}, "sites": [["Na", "2a", 0, 0, 0], ["Na", "4e", 0.2344, 0.052, 0.7482], ["Al", "2d", 0.5, 0, 0.5], ["F", "4e", 0.1785, 0.1765, 0.453], ["F", "4e", 0.2715, 0.7285, 0.4362], ["F", "4e", 0.3848, 0.0436, 0.2818]]}}, "values": {"volume_Å3_per_atom": 11.29, "density_g_per_cm3": 3.09, "formation_energy_eV_per_atom": -3.437, "band_gap_eV": 8.01, "least_direct_gap_eV": 8.08, "magnetic_order": "none"}, "measured": ["Measured at an unlisted temperature: a = 5.405 Å, b = 5.593 Å, c = 9.448 Å and β = 124.71° (Ross et al., Journal of Solid State Chemistry, 2003; COD 9012281). The relaxed volume is 3.8% smaller. In the measured cell, the relaxed fractional coordinates put every atom within 0.06 Å of its measured place."], "notes_on_the_results": {"notes": ["Relaxed Na₃AlF₆: space group P2_1/c, 20 atoms in the primitive cell, 11.29 Å³ per atom, 3.09 g/cm³", "Neighbours: Na1 has 6 F (2 at 2.19, 2 at 2.23 and 2 at 2.25 Å) [NaF₆ octahedron, angles 85 to 95°]. Na2 has 8 F at 2.26 to 2.82 Å [1 more F at 3.22 Å]. Al has 6 F (2 at 1.80 and 4 at 1.81 Å) [AlF₆ octahedron]. F1 has 1 Al at 1.80 Å and 4 Na at 2.19 to 2.67 Å. F2 has 1 Al at 1.81 Å and 4 Na (3 at 2.25 to 2.47 and 1 at 2.82 Å). F3 has 1 Al at 1.81 Å and 3 Na (1 at 2.23, 1 at 2.26 and 1 at 2.30 Å). The shortest Na–Na distance is 3.09 Å and Na–Al 3.13 Å.", "Formation energy: −3.437 eV per atom, from bcc Na (space group Im-3m), fcc Al (space group Fm-3m) and F₂ molecules.", "Magnetism: no moments survive from a start with parallel spins.", "Band gap (SCAN): 8.01 eV, indirect, from the zone-boundary point k = (0.5, 0, 0) to Γ. The least direct gap is 8.08 eV, at Γ. Here k is in the reciprocal axes of the conventional cell."]}, "run_times": {"this_calculation": ["VASP, SCAN single point (20 atoms, 24 k-points, spin-polarised, light settings): 5.2 min on 4 vCPUs (AMD EPYC).", "VASP, SCAN single point (20 atoms, 96 k-points): 1.9 min on 16 vCPUs (Intel Xeon).", "The learned potential PET-OMat, finite-difference Hessian to precondition DFT's relaxation (20 atoms): 11 s on 4 vCPUs (AMD EPYC).", "VASP, SCAN relaxation (20 atoms, 24 k-points, 3 steps): 2.6 min on 16 vCPUs (AMD EPYC).", "VASP, SCAN single point with band energies (20 atoms, 36 k-points, bands at 117 k-points): 7.0 min on 16 vCPUs (AMD EPYC).", "Together these used 3.4 vCPU-hours."]}}